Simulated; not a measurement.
{"formula": "SrNb0.5Ge0.5O3", "space_group": "Pm-3m", "property": "random alloy", "of": {"alloy": "SrNb1-xGexO3", "x": 0.5}, "method": {"name": "r²SCAN on a special quasirandom cell of 80 atoms, at 0 K and without the entropy of mixing", "program": "The DFT code, and icet 4.0 for the arrangement", "known_error": "We have no test on such alloys, and in our tests on eight alloys of two metals, the mixing energy missed the measured or fitted one by 17 meV per atom on average, and by 48 in Cu–Au."}, "notes": ["In our tests on metals, r²SCAN made strong magnets' moments 14% too large on average, and gave moments to many that have no magnetic order, which can also shift a mixing energy.", "Without a U, r²SCAN's gap in a compound with moments on an open d shell can be several times too narrow, or missing.", "The distances are means over each shared site's 6 nearest atoms."], "caution": "Some of these results are doubtful; see the notes after them.", "values": {"mixing_energy_meV_per_atom": 15.1, "interaction_parameter_eV_per_shared_site": 0.303, "formation_energy_eV_per_atom": -2.749, "net_spin_moment_μB_per_atom": 0.07, "mean_sizes_of_spin_moments_in_atomic_spheres_μB": {"Nb": 0.31}, "density_g_per_cm3": 5.88, "volume_Å3_per_atom": 12.34, "volume_above_vegards_law_percent": 2.4, "mean_nearest_neighbour_distances_Å": {"Nb–O": 2.02, "Ge–O": 1.95}}, "structure": {"cell": {"a": 3.952}, "sites": [["Sr", "1a", 0, 0, 0], [{"Nb": 0.5, "Ge": 0.5}, "1b", 0.5, 0.5, 0.5], ["O", "3c", 0, 0.5, 0.5]], "relaxed_in": "r²SCAN", "starting_structure": "one between the relaxed SrNbO3 and SrGeO3, both begun in the structure of SrNbO3, which is a calculated one from the Materials Project"}, "ground_state": {"method": "r²SCAN", "program": "dft", "energy_above_hull_meV_per_atom": 126}, "notes_on_the_results": {"notes": ["The cell has no gap in r²SCAN, so HSE06 wasn't run.", "By a learned potential, SrNbO3 would distort in this structure and gain 7 meV per atom. Its energy and volume leave that out, while the alloy's cell was free to distort, so the mixing energy may be too low, and the departure from Vegard's law may be the distortion's.", "Among measured and predicted phases the hull is of Sr5Nb4O15 (P-3c1), SrGeO3 (P-1) and Ge, and lies 111 meV per atom below the end members in this structure, from which the mixing energy is taken.", "The mixing energy takes the end members on the cell's own k-points, and would be 14.7 meV per atom with them on their usual meshes. In our tests on small cells of metals, the k-points left errors of up to 4 meV per atom in the mixing energy.", "Neither end member was found to have moments, and the cell was started with parallel spins on Nb. Another cell, which was started without spin, gave a mixing energy of 21.5 meV per atom, at x = 0.5. No other start was tried, so a lower state may exist.", "The structure is the supercell's average, in SrNbO3's symmetry, and the atoms lie up to 0.35 Å from its sites. A learned potential took the relaxation's first steps, and DFT finished it.", "The formation energy is relative to fcc Sr (ferromagnetic in r²SCAN, unlike the real metal; the moments lower that metal by about 8 meV per Sr atom), diamond Ge, bcc Nb and O₂ molecules."]}, "run_times": {"this_property": ["r²SCAN single point, 12 runs: from 3 s (5 atoms, 250 k-points, light settings) to 10 s (10 atoms, 216 k-points, spin-polarised, light settings) on 4 vCPUs (AMD EPYC), summing to 62 s.", "r²SCAN relaxation (5 atoms, 9×9×9 k-mesh, 6 steps): 7 s on 4 vCPUs (AMD EPYC).", "r²SCAN single point with band energies (5 atoms, 686 k-points, bands at 140 k-points): 4 s on 4 vCPUs (AMD EPYC).", "The learned potential PET-MAD, first guess at the structure, which DFT may not use (5 atoms): 13 s on 4 vCPUs (AMD EPYC).", "r²SCAN single point, 4 runs (5 atoms): from 4 s (686 k-points) to 7 s (2,000 k-points) on 4 vCPUs (AMD EPYC), summing to 21 s.", "r²SCAN single point, 2 runs (80 atoms, 5×5×5 k-mesh): 4.8 min and 12 min (spin-polarised) on 16 vCPUs (AMD EPYC).", "r²SCAN relaxation (5 atoms, 500 k-points, 6 steps): 8 s on 4 vCPUs (AMD EPYC).", "r²SCAN relaxation, 2 runs (80 atoms, 60 k-points): 4.7 min (7 steps) and 11 min (spin-polarised, 6 steps) on 16 vCPUs (AMD EPYC).", "r²SCAN single point with band energies, 2 runs (5 atoms, 500 k-points): 5 s (bands at 4 k-points) and 6 s (bands at 85 k-points) on 4 vCPUs (AMD EPYC).", "The learned potential PET-OMat, relaxations of the shaken end members, with the choice of their supercell (80 atoms): 93 s on 4 vCPUs (AMD EPYC).", "icet and the learned potential PET-OMat, search for a special quasirandom structure, and its relaxation to start DFT from (80 atoms): 61 s on 4 vCPUs (AMD EPYC).", "r²SCAN relaxation, unconverged, 4 runs (80 atoms, 60 k-points): from 6.8 min (6 steps) to 16 min (spin-polarised, 7 steps) on 16 vCPUs (AMD EPYC), summing to 44 min.", "Together these used 21 vCPU-hours.", "Its runs, timed or not, include those on its pure end members."]}}